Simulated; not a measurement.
{"formula": "TiCuAuGa", "space_group": "F-43m", "property": "Bader charges", "method": {"name": "r²SCAN, with Bader's analysis of the density", "program": "our DFT code", "known_error": "In our tests on over 100 crystals, our DFT code's and VASP's mean charges of an element differed by 0.01 e in the median, and by about 0.3 e at most, in perchlorates, where our DFT code's match a calculation with all the electrons."}, "notes": ["A Bader charge is not an oxidation state: in a salt it's usually smaller, and in an alloy it also counts how the atoms share the space.", "Our own script averages the atoms' charges, and gives any maximum of the density on a bond between two like atoms of a non-metal or metalloid to those atoms.", "Electrons between the atoms, as in an electride, count as an atom's unless the density has a maximum there.", "The values leave out spin–orbit coupling."], "values": {"mean_charges_e": {"Ti": 1.4, "Cu": 0.01, "Au": -1.18, "Ga": -0.23}, "mean_basin_volumes_Å3": {"Ti": 10.2, "Cu": 12.7, "Au": 21.3, "Ga": 15.9}}, "structure": {"cell": {"a": 6.218}, "sites": [["Ti", "4a", 0, 0, 0], ["Cu", "4b", 0.5, 0.5, 0.5], ["Au", "4c", 0.25, 0.25, 0.25], ["Ga", "4d", 0.75, 0.75, 0.75]], "relaxed_in": "r²SCAN", "starting_structure": "a calculated one from the Open Quantum Materials Database"}, "ground_state": {"method": "r²SCAN", "program": "our DFT code", "energy_above_hull_meV_per_atom": 107, "magnetic_order": "none"}, "run_times": {"this_property": ["Our DFT code, r²SCAN single point with Bader charges (4 atoms, 15×15×15 k-mesh): 11 s on 4 vCPUs (Intel Xeon)."]}}